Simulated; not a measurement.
{"formula": "YCoC2", "space_group": "Cc", "property": "Bader charges", "method": {"name": "r²SCAN, with Bader's analysis of the density", "program": "our DFT code", "known_error": "In our tests on over 100 crystals, our DFT code's and VASP's mean charges of an element differed by 0.01 e in the median, and by about 0.3 e at most, in perchlorates, where our DFT code's match a calculation with all the electrons."}, "notes": ["A Bader charge is not an oxidation state: in a salt it's usually smaller, and in an alloy it also counts how the atoms share the space.", "Our own script averages the atoms' charges, and gives any maximum of the density on a bond between two like atoms of a non-metal or metalloid to those atoms.", "Electrons between the atoms, as in an electride, count as an atom's unless the density has a maximum there."], "caution": "The crystal's structure or ground state is in some doubt; see the notes after the results.", "values": {"mean_charges_e": {"Y": 1.87, "Co": 0.12, "C": -0.99}, "mean_basin_volumes_Å3": {"Y": 13.5, "Co": 12.7, "C": 10.9}}, "structure": {"cell": {"a": 5.169, "b": 5.178, "c": 7.283, "beta": 100.75}, "sites": [["Y", "4a", 0, 0.0682, 0], ["Co", "4a", 0.056, 0.4314, 0.6951], ["C", "4a", 0.3262, 0.1835, 0.7745], ["C", "4a", 0.4826, 0.0745, 0.9297]], "relaxed_in": "r²SCAN", "starting_structure": "a calculated one from the Alexandria database"}, "ground_state": {"method": "r²SCAN", "program": "our DFT code", "energy_above_hull_meV_per_atom": 0, "magnetic_order": "antiferromagnetic", "kind_of_order_is_decided_in_this_method": false}, "notes_on_the_results": {"notes": ["The remaining notes are on the crystal's structure and ground state.", "The magnetic order is undecided, since the lowest states are too close to rank with confidence. DFT often gives a metal weak moments that the real one lacks, so this one's may not be real."]}, "run_times": {"this_property": ["Our DFT code, r²SCAN single point with Bader charges (16 atoms, 490 k-points, spin-polarised): 70 s on 16 vCPUs (AMD EPYC)."]}}